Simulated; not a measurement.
{"formula": "CaYCuS3", "space_group": "Cmcm", "property": "spin–orbit splittings at the band edges", "method": {"name": "r²SCAN with spin–orbit coupling", "program": "dft", "known_error": "In our tests on 11 semiconductors with no atom heavier than tellurium, r²SCAN's split-off energies were typically 5% under the measured ones (in Carrier and Wei, arXiv:cond-mat/0403409), while its gaps are usually too narrow, and its spin splittings have had only one test against measurement (Sakano et al., arXiv:1205.3005)."}, "notes": ["The bands, and so the gap, were made self-consistent with spin–orbit coupling, with no atom moved.", "The crystal has an inversion, which with time reversal keeps every level twofold, so no band's spins are split.", "Coordinates of k are in the reciprocal axes of the conventional cell.", "The remaining notes are on the crystal's structure and ground state.", "r²SCAN puts Cu's and Ag's filled d levels too high, so such a compound's gap is typically 0.6 to 1.1 eV too narrow, and can close."], "structure": {"cell": {"a": 3.844, "b": 12.569, "c": 10.254}, "sites": [["Ca", "4c", 0, 0.246, 0.25], ["Y", "4a", 0, 0, 0], ["Cu", "4c", 0, 0.5231, 0.25], ["S", "4c", 0, 0.9144, 0.25], ["S", "8f", 0, 0.3599, 0.5764]], "relaxed_in": "r²SCAN", "starting_structure": "a calculated one, made by putting other elements into a structure from the Materials Project or the Crystallography Open Database and relaxing it with the learned potential PET-OMat"}, "values": {"r²SCAN_gap_without_the_coupling_eV": 1.53, "r²SCAN_gap_with_the_coupling_eV": 1.53, "valence_top_at": "Γ", "conduction_bottom_at": "zone-boundary point k = (0, 1, 0)", "valence_spin_splitting_meV": 0, "valence_spin_splitting_coefficient_α_eV_Å": 0, "conduction_spin_splitting_meV": 0, "conduction_spin_splitting_coefficient_α_eV_Å": 0}, "ground_state": {"method": "r²SCAN", "program": "dft", "energy_above_hull_meV_per_atom": 0, "magnetic_order": "none"}, "notes_on_the_results": {"notes": ["Without the coupling, the valence edge at Γ has three levels within 148 meV. With it, the second pair of levels there lies 27 meV lower than the first, and the third 148 meV lower. The closest fit to one threefold level has a split-off energy of 11 meV. That doesn't count as a value, since unrelated levels can fit so small an energy by chance.", "Without the coupling, the conduction edge isn't a threefold level that lies clear of the other bands, so it gets no split-off energy."]}, "run_times": {"this_property": ["r²SCAN+SOC single point with band energies (12 atoms, 48 k-points, with a search for the band edges over many further k-points): 17 s on 16 vCPUs (AMD EPYC)."]}}